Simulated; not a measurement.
{"series": "The residual resistivity of Ru (hcp) with Ga on sites of Ru", "what_changes": "their number", "about": "These values are gathered from the members' own records, and the series may have further members that aren't given here. A pair of members is compared in the methods that have both. The methods disagree on it if two put it in opposite orders, each by more than any stated margin, and it's otherwise too close to tell if one is within that margin. Signs are counted likewise. A percentage is null where the mean size is within the margin. Agreement between methods doesn't show that they're right.", "quantities": [{"quantity": "the residual resistivity, in µΩ·cm", "methods_and_checks": ["The Kubo–Greenwood formula on plane-wave DFT in VASP, with our own extrapolation from an added scattering rate η to none, in three random supercells of about 200 sites, with their atoms at rest after relaxations by a learned potential and then PBEsol. The cells' scatter leaves a value unsure by several per cent or more, in all the methods alike, so close members' order is unsure. We didn't calculate whether a crystal would hold so much disorder. We compared about 680 of our results with about 3 defects for each 100 sites, in PBEsol, with the dilute limit by another method and program, which they needn't match exactly. In hosts with ample carriers, about 530 defects with no spin gave a median of 0.99 times that limit, with four fifths between 0.78 and 1.22 times, and all between 0.3 and 2.5. Another 70 weak scatterers, whose limit is under 5 µΩ·cm, gave 0.8 to 2.3 times, and 34 that were run with spin 0.2 to 1.9. In semimetals and other hosts with few carriers, 46 gave 0.1 to 3.3 times. That leaves out the cases that we call unresolved and ten whose guests lay in another place, and no larger amount was compared. The functionals share these errors, so their spread is no bound on them. This method narrowly passed its lab check on crystals. r²SCAN (or PBEsol, for three with moments) was off by a factor of 1.32 on average, where our limit for passing is 1.35, against the measured residual resistivities of 21 crystals with 2 to 26% of vacancies or solutes. It gave 0.6 to 1.3 times the measured value, but 3.5 times for one nitride whose perfect crystal is unstable. It put in the right order all ten pairs that differ only in amount, and whose measured values differ by over 20%. None had interstitials or exchanged atoms, and none was of NiAl, TiN, Ru, Mo, Rh or Ir."], "members": [{"member": "3.1 for each 100 of all its sites", "r²SCAN": 20.4, "PBEsol": 20.7, "LDA": 20.2}, {"member": "12.0 for each 100 of all its sites", "r²SCAN": 74.1, "PBEsol": 73.4, "LDA": 72.7}], "agreement": {"margin": 2.0, "all methods": {"on_each_member's_sign": {"agree": 2, "disagree": 0}, "on_each_pair's_order": {"agree": 1, "disagree": 0}}, "PBEsol against r²SCAN": {"on_each_member's_sign": {"agree": 2, "disagree": 0}, "on_each_pair's_order": {"agree": 1, "disagree": 0}, "mean_difference": -0.2, "mean_absolute_difference_as_percent_of_the_mean_size": 1.1, "mean_absolute_difference_in_changes_between_members_as_percent_of_their_mean_size": 1.9}, "LDA against r²SCAN": {"on_each_member's_sign": {"agree": 2, "disagree": 0}, "on_each_pair's_order": {"agree": 1, "disagree": 0}, "mean_difference": -0.8, "mean_absolute_difference_as_percent_of_the_mean_size": 1.7, "mean_absolute_difference_in_changes_between_members_as_percent_of_their_mean_size": 2.2}}}]}